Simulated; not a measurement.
{"formula": "SrNiPu2N4", "space_group": "Cmcm", "property": "plasma frequency and Fermi velocity", "method": {"name": "r²SCAN", "program": "The DFT code and BoltzTraP2 26.3.1", "known_error": "In our tests on 28 metals, its plasma frequencies missed the measured ones by 13% in the median and were mostly too high, most of all in the magnets Fe and FeSn, at 1.7 and 2.6 times the measured."}, "notes": ["BoltzTraP2 interpolated the bands from 1120 irreducible k-points. The sums over the Fermi surface are at 300 K, without spin–orbit coupling. The plasma frequency is Drude's, unscreened. All electrons are taken to have one mean free path λ, which isn't calculated. Correlations that make electrons heavier are left out.", "In reality an actinide's 5f bands are much changed by spin–orbit coupling and by correlation, which are left out, so these figures are only a rough guide wherever those bands reach the Fermi level.", "These are the figures of the magnetic order that is given, and can change much with that order.", "The remaining notes are on the crystal's structure and ground state.", "A partly filled 5f shell has several states in r²SCAN, and a calculation can end in one that is up to 0.1 eV per atom above the lowest, with another gap and another ranking of the magnetic orders. In our tests, r²SCAN's volumes for metals with moments on plutonium ran from 6% too small to 10% too large.", "The ground state's moments on plutonium are the spins alone, without the orbital moments that spin–orbit coupling brings. The real moments on plutonium, and their order, may be quite different, and in many such metals they vanish.", "DFT can miss strong correlation in the 5f bands of plutonium, so the real states at the Fermi level may be quite different.", "r²SCAN can give a metal moments that are too large, or that the real one lacks, and can choose the wrong order."], "caution": "The crystal's structure or ground state is in some doubt; see the notes after the results.", "structure": {"cell": {"a": 3.483, "b": 11.562, "c": 11.498}, "sites": [["Sr", "4c", 0, 0.0949, 0.25], ["Ni", "4c", 0, 0.8231, 0.25], ["Pu", "8f", 0, 0.3677, 0.0575], ["N", "4a", 0, 0, 0], ["N", "4c", 0, 0.4185, 0.25], ["N", "8f", 0, 0.2582, 0.6051]], "relaxed_in": "r²SCAN", "starting_structure": "a calculated one from the Alexandria database"}, "values": {"plasma_frequency_eV": 1.24, "rms_fermi_velocity_1e5_m_per_s": 1.54, "resistivity_times_mean_free_path_1e-16_ohm_m2": 53.1, "lowest_plasma_frequency_eV": 0.54, "highest_plasma_frequency_eV": 1.74, "resistivity_times_mean_free_path_along_best_axis_1e-16_ohm_m2": 28.2, "resistivity_times_mean_free_path_along_worst_axis_1e-16_ohm_m2": 245, "spin_polarisation_of_current_percent": 100}, "ground_state": {"method": "r²SCAN", "program": "dft", "energy_above_hull_meV_per_atom": 0, "magnetic_order": "ferrimagnetic"}, "notes_on_the_results": {"notes": ["The plasma frequency is 1.74 eV along c, 1.15 along a and 0.54 along b, with a root mean square of 1.24.", "The resistivity times λ is 28.2 × 10⁻¹⁶ Ω m² along c, 58.7 along a and 245 along b, with a harmonic mean of 53.1.", "The mean plasma frequency is 1.24 eV for the majority spin and 0.00 eV for the minority spin, which add in squares. In these sums the two spins have 0.36 and 0.00 states per eV and atom. With one relaxation time, the current's spin polarisation is 100%, in favour of the majority spin.", "The remaining notes are on the crystal's structure and ground state.", "Without a U, r²SCAN may turn an insulating nitride with moments into a metal: in our tests HSE06 opened a gap of over 0.3 eV in 12 of 40 such metals."]}, "run_times": {"this_property": ["r²SCAN single point with band energies, 10 runs (16 atoms, 450 k-points, spin-polarised): from 7.9 min (bands at 68 k-points) to 15 min (bands at 176 k-points) on 16 vCPUs (Intel Xeon), summing to 1.9 h.", "BoltzTraP2, band interpolation and Boltzmann transport, 4 runs (16 atoms, 13 bands): from 5 s (176 irreducible k-points) to 13 s (1,120 irreducible k-points) on 4 vCPUs (AMD EPYC), summing to 29 s.", "Together these used 30 vCPU-hours."]}}